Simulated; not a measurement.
{"formula": "HoSF", "space_group": "P4/nmm", "property": "Seebeck coefficient against doping and temperature", "of": {"carriers": "holes"}, "method": {"name": "Boltzmann equation at a constant relaxation time, on HSE06's bands without spin–orbit coupling, as our own script fitted them to its levels and r²SCAN's", "program": "Our DFT code and BoltzTraP2 26.3.1", "known_error": "In our only tests with gaps over 1 eV in r²SCAN, on three oxides and TiCoSb, whose gaps reach 2.2 eV, it fell short of all 14 measured coefficients, typically by a third. Those tests were with spin–orbit coupling."}, "notes": ["BoltzTraP2 interpolated the bands from 189 k-points that symmetry leaves distinct, and misses further points near the edges by about 3 meV.", "Each mass is that of one parabolic band with as many holes and the same conductivity or Seebeck coefficient.", "While one sign of carrier conducts, the coefficient depends on how the relaxation time changes with energy, and not on its length. The second set of values has scattering in proportion to the density of states, which in doped crystals missed measurements by more, nearly always falling short, and sometimes had the wrong sign.", "The highest power factor is sought among the dopings of 10¹⁷ to 10²¹ per cm³ that give the coefficient the carriers' own sign, and leave the Fermi level within 0.5 eV of the gap.", "Doping only moves the Fermi level in the static crystal's bands, which is crude at 10²¹ per cm³. Phonon drag and polarons are left out, and whether the crystal can be so doped or so heated isn't calculated.", "The remaining notes are on the crystal's structure and ground state.", "Ho is calculated as trivalent, with its 4f electrons held in the core, so their moment and levels are left out. Its PAW file is pslibrary's, regenerated with an added f projector that was set by agreement with VASP.", "The gap in r²SCAN is typically 20 to 30% too narrow, by our tests."], "caution": "Some of these results are doubtful; see the notes after them.", "structure": {"origin_choice": 2, "cell": {"a": 3.743, "c": 6.776}, "sites": [["Ho", "2c", 0.25, 0.25, 0.226], ["S", "2c", 0.25, 0.25, 0.6453], ["F", "2a", 0.75, 0.25, 0]], "relaxed_in": "r²SCAN", "starting_structure": "a measured one from the Crystallography Open Database"}, "values": {"net_doping_per_cm3": [1e+18, 1e+19, 1e+20, 1e+21], "seebeck_coefficient_microvolt_per_K": {"300 K": [570, 373, 185, 38], "600 K": [651, 452, 257, 88], "900 K": [704, 506, 310, 135]}, "seebeck_coefficient_with_scattering_by_density_of_states_microvolt_per_K": {"300 K": [517, 322, 149, 0], "600 K": [609, 411, 218, 28], "900 K": [652, 453, 256, 65]}, "seebeck_coefficient_by_axis_microvolt_per_K": {"a": {"300 K": [571, 374, 186, 36], "600 K": [650, 452, 256, 83], "900 K": [701, 503, 307, 131]}, "c": {"300 K": [527, 330, 144, 162], "600 K": [688, 492, 311, 208], "900 K": [794, 596, 403, 221]}}, "conductivity_over_relaxation_time_1e18_per_ohm_m_s": {"300 K": [0.045, 0.45, 4.5, 39], "600 K": [0.042, 0.42, 4.1, 33], "900 K": [0.036, 0.36, 3.5, 29]}, "conductivity_over_relaxation_time_by_axis_1e18_per_ohm_m_s": {"a": {"300 K": [0.066, 0.66, 6.5, 57], "600 K": [0.061, 0.61, 6.0, 48], "900 K": [0.052, 0.52, 5.1, 41]}, "c": {"300 K": [0.0031, 0.03, 0.25, 2.2], "600 K": [0.0025, 0.025, 0.24, 3.3], "900 K": [0.003, 0.03, 0.3, 3.7]}}, "fermi_level_below_the_valence_band_top_eV": {"300 K": [-0.1, -0.04, 0.03, 0.2], "600 K": [-0.27, -0.15, -0.02, 0.17], "900 K": [-0.45, -0.28, -0.09, 0.14]}, "conductivity_mass_in_electron_masses": {"300 K": [0.62, 0.62, 0.63, 0.73], "600 K": [0.68, 0.68, 0.69, 0.85], "900 K": [0.79, 0.79, 0.81, 0.99]}, "seebeck_mass_in_electron_masses": {"300 K": [1.8, 1.8, 1.8, 1.3], "600 K": [1.7, 1.7, 1.7, 1.5], "900 K": [1.7, 1.7, 1.7, 1.8]}, "highest_power_factor_over_relaxation_time_1e10_W_per_m_K2_s": {"300 K": 16, "600 K": 34, "900 K": 53}, "doping_at_that_power_factor_per_cm3": {"300 K": 2e+20, "600 K": 3e+20, "900 K": 7e+20}, "seebeck_coefficient_at_that_power_factor_microvolt_per_K": {"300 K": 145, "600 K": 164, "900 K": 159}, "gap_of_these_bands_eV": 2.21}, "ground_state": {"method": "r²SCAN", "program": "our DFT code", "energy_above_hull_meV_per_atom": 0, "magnetic_order_without_4f_moments": "none"}, "notes_on_the_results": {"notes": ["The bands are r²SCAN's, corrected by a fit to HSE06's own levels at 60 k-points. Near the edges the fit misses a point that is left out of it by about 2 meV, on average.", "The bands have a gap of 2.21 eV, against a gap of 1.72 eV in r²SCAN. The 4f electrons of Ho are held in the core. That leaves out their moments, which would scatter the carriers, and their levels, which may lie in the gap and trap them.", "Within 0.3 eV of their top, the valence bands have maxima at Γ (one valley, shared by 2 bands).", "These bands leave out spin–orbit coupling, which our DFT code can't give with the PAW files that we made to hold 4f in the core. It would change the coefficient wherever it splits or moves a band's edge, and may well split the holes', which several bands share. In VASP's r²SCAN, the bands have a gap of 1.66 eV with it, and a gap of 1.75 eV without.", "The values without an axis are for grains of all orientations side by side. It can conduct under 5% as well along c as it does at best, so the coefficient there is of little use.", "The remaining notes are on the crystal's structure and ground state.", "Learned potentials relaxed some other structures of this formula and put them higher, and DFT didn't calculate them, so one may still be lower."]}, "run_times": {"this_property": ["Our DFT code, r²SCAN single point with band energies, 8 runs (6 atoms, 100 k-points): from 5 s (bands at 7 k-points) to 8 s (bands at 63 k-points) on 4 vCPUs (AMD EPYC), summing to 51 s.", "Gaussian-process model of a hybrid's correction to the bands, 3 runs: 1 s each on 4 vCPUs, summing to 3 s.", "Our DFT code, HSE06 single point with band energies, 2 runs (6 atoms, 75 k-points, light settings): 73 s (bands at 20 k-points) and 2.0 min (bands at 28 k-points) on 16 vCPUs (AMD EPYC).", "BoltzTraP2, band interpolation and Boltzmann transport (6 atoms, 5 bands, 189 irreducible k-points): 10 s on 4 vCPUs (AMD EPYC).", "BoltzTraP2, band interpolation and search for valleys (6 atoms, 5 bands, 189 irreducible k-points): 9 s on 4 vCPUs (AMD EPYC).", "Together these used 56 vCPU-minutes."]}}